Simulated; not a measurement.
{"formula": "Ni3Te4Se2", "space_group": "C2/m", "property": "electric field gradients and quadrupole couplings", "method": {"name": "r²SCAN", "program": "our DFT code", "known_error": "In our tests on 74 crystals, 83 quadrupole couplings of various elements lay typically 10% from the measured ones, and within 25% four times in five, though small ones can be far off."}, "notes": ["The gradients are for atoms at rest. Vzz is the tensor's principal value of largest size. A coupling is the size of eQVzz/h, for the isotope's tabulated quadrupole moment Q (Stone, IAEA, INDC(NDS)-0833, 2021). A site's number counts its element's sites in the structure's order.", "Spin–orbit coupling is left out, which can move the gradients at and beside Te. In our tests it moved some heavy elements' by next to nothing, and Bi's in Bi₂Se₃ by over half."], "caution": "Some of these results are doubtful; see the notes after them.", "values": {"sites": {"Ni1": {"Vzz_1e21_V_per_m2": 1.47, "asymmetry": 0.63, "Vzz_axis": "towards a neighbouring Se", "isotope": "61Ni", "quadrupole_coupling_size_MHz": 5.77, "highest_NQR_line_MHz": 3.07}, "Ni2": {"Vzz_1e21_V_per_m2": 1.07, "asymmetry": 0.31, "Vzz_axis": "along a", "isotope": "61Ni", "quadrupole_coupling_size_MHz": 4.18, "highest_NQR_line_MHz": 2.12}, "Te1": {"Vzz_1e21_V_per_m2": 19.3, "asymmetry": 0.37}, "Te2": {"Vzz_1e21_V_per_m2": 33.9, "asymmetry": 0.29}, "Se": {"Vzz_1e21_V_per_m2": 16.5, "asymmetry": 0.59}}}, "structure": {"cell": {"a": 19.159, "b": 3.792, "c": 5.233, "beta": 92.91}, "sites": [["Ni", "2a", 0, 0, 0], ["Ni", "4i", 0.3401, 0, 0.5278], ["Te", "4i", 0.2188, 0, 0.7356], ["Te", "4i", 0.453, 0, 0.2777], ["Se", "4i", 0.117, 0, 0.2132]], "relaxed_in": "r²SCAN", "starting_structure": "a calculated one from the Open Quantum Materials Database"}, "ground_state": {"method": "r²SCAN", "program": "our DFT code", "energy_above_hull_meV_per_atom": 27, "magnetic_order": "none"}, "notes_on_the_results": {"notes": ["By Löwdin's projections, Ni1's d orbitals hold 8.82 electrons, and dxy + dx²−y² − (dxz + dyz)/2 − dz² is +0.07, with z along the axis of Vzz; Ni2's d orbitals hold 8.82 electrons, and dxy + dx²−y² − (dxz + dyz)/2 − dz² is +0.01, with z along the axis of Vzz. These counts move charge from anions to cations, so they compare only between sites with like neighbours, and to about 0.03 electron. A positive imbalance makes Vzz more positive, but uneven p orbitals, which aren't counted, often outweigh it.", "The gradient at Ni1 and Ni2 is less sure than the known error says. In our repeats of gradients over 0.3 × 10²¹ V/m² that passed our other checks, our DFT code's and VASP's sizes differed by over a quarter at 17 of 48 sites of Ni and 12 of 44 of Ir, against 4% of all others.", "At Te1, Te2 and Se, a coarser mesh of k-points may change the gradient by up to a quarter, or by 0.04 × 10²¹ V/m² where it is small."]}, "run_times": {"this_property": ["Our DFT code, r²SCAN single point with electric field gradients, 2 runs (9 atoms): 21 s (1,080 k-points) and 41 s (2,160 k-points) on 16 vCPUs (AMD EPYC).", "Our DFT code, r²SCAN single point (9 atoms, 480 k-points): 17 s on 16 vCPUs (AMD EPYC).", "Together these used 21 vCPU-minutes."]}}